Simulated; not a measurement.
{"formula": "NaCuTiS3", "space_group": "Pnma", "property": "dielectric response", "method": {"name": "r²SCAN perturbation theory, at 0 K", "program": "dft", "known_error": "In our tests against measurements, in r²SCAN, electronic permittivities were typically 5% off (81 crystals)."}, "notes": ["The remaining notes are on the crystal's structure and ground state.", "r²SCAN puts Cu's and Ag's filled d levels too high, so such a compound's gap is typically 0.6 to 1.1 eV too narrow, and can close."], "caution": "Some of these results are doubtful; see the notes after them.", "structure": {"cell": {"a": 12.886, "b": 3.572, "c": 9.587}, "sites": [["Na", "4c", 0.234, 0.25, 0.0421], ["Cu", "4c", 0.4885, 0.25, 0.5947], ["Ti", "4c", 0.0116, 0.25, 0.3258], ["S", "4c", 0.0948, 0.25, 0.5653], ["S", "4c", 0.3665, 0.25, 0.761], ["S", "4c", 0.401, 0.25, 0.3728]], "relaxed_in": "r²SCAN", "starting_structure": "a calculated one from the Materials Project"}, "values": {"static_permittivity": null, "electronic_permittivity": null, "ionic_permittivity": null, "refractive_index": null, "principal_refractive_indices": null, "birefringence": null, "reflectance_below_the_gap": null, "electronic_polarisability_Å3_per_formula_unit": null, "static_permittivity_tensor": null, "electronic_permittivity_tensor": null, "born_charges_e": null, "infrared_active_frequencies_cm-1": null, "permittivity_that_each_adds": null, "other_optical_frequencies_cm-1": null, "highest_polar_longitudinal_frequency_cm-1": null}, "ground_state": {"method": "r²SCAN", "program": "dft", "energy_above_hull_meV_per_atom": 0, "magnetic_order": "none"}, "notes_on_the_results": {"notes": ["The k-mesh may be coarse for the vibrations. It wasn't refined further, since a small error in their forces would change the static permittivity by under 4%.", "The numbers that follow are only as calculated, and are too unsure to count as results. In r²SCAN the least direct gap is only 0.29 eV, under our limit of 0.3 eV, below which the response to a field may not be converged.", "Electronic permittivity ε∞, with the ions held: 5.17 along a, 12.11 along b and 11.32 along c, with a mean of 9.53. Well below the gap and above the vibrations, the mean gives a refractive index of 3.088, and the birefringence is 1.207. The least direct gap is only 0.29 eV in r²SCAN, whose gaps are usually too narrow, so the electronic permittivity and the figures that grow with it may be too large. In our tests r²SCAN's ε∞ was 7% above measurement in GaAs, but 29% in Cu₂O, whose band edge has d states.", "Born charges in e, as means over directions: Na +1.42 (principal values +1.13, +1.30 and +1.84), Cu +0.17 (principal values +0.06, +0.09 and +0.37), Ti +5.06 (principal values +1.63, +5.80 and +7.75), S1 −2.76 (principal values −4.08, −2.91 and −1.29), S2 −2.21 (principal values −3.87, −1.66 and −1.10), S3 −1.68 (principal values −3.29, −1.02 and −0.74).", "Static permittivity, with the ions free and the cell held: 9.73 along a, 77.1 along b and 26.7 along c, with a mean of 37.9. Of the 28.3 that the ions add to the mean permittivity, 13.0 comes from the vibration at 109 cm⁻¹ (kinetic energy 61% Ti and 30% Na) and 8.47 from that at 146 cm⁻¹ (48% Na and 46% S). The lowest vibration that adds 0.1 or more is at 24 cm⁻¹ (41% S, 30% Cu and 23% Ti), and adds 0.17. The polar vibrations' mean frequency, weighted by what each adds and taken over inverse squares, is 114 cm⁻¹.", "Optical vibrations at Γ, without the longitudinal shift, run from 24 to 384 cm⁻¹, and number 69. The lowest optical vibration's kinetic energy is 41% S, 30% Cu and 23% Ti, and the highest one's 51% S and 45% Ti. With the field that a long polar wave brings, the highest frequency in any direction is 387 cm⁻¹."]}, "run_times": {"this_property": ["r²SCAN DFPT Γ-point phonons, permittivity and Born charges with their ground state (24 atoms, 96 k-points, further k-points of its own for the field's response): 4.6 min on 16 vCPUs (AMD EPYC)."]}}